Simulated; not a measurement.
{"formula": "Ce8Gd2O19", "space_group": "P-4m2", "property": "orbital make-up of the electronic states", "method": {"name": "r²SCAN, with Löwdin's projections of the states", "program": "our DFT code", "known_error": "In our tests on 61 crystals, our DFT code and VASP agreed within 0.05 eV on a centre and 1 point on a share nine times in ten, but another choice of orbitals often changes a share by 10 to 60% of itself, and typically moves a centre by 0.1 eV, or by 0.3 for an early metal's d and 0.7 for a metal's p."}, "notes": ["Our DFT code projects the states on free atoms' orbitals, made orthogonal by Löwdin's method, and our own script averages over energy, so counts and shares are approximate.", "A shell's centre is the mean energy of the middle 80% of its filled states, over all its element's atoms, and its marks are the means around their 10% and 90% points. Its count includes its share of the bonds, so a formally empty shell has one too.", "What a shell has below the lowest energy that is counted, as in the 2s bands of N, O and F, is left out, so its count can be short.", "r²SCAN puts Gd's filled 4f states about 3 eV too high, and its empty ones too low.", "Energies are from the valence-band top, and states are counted down to −12 eV. A shell may have gaps between its marks, so its centre is a mean and needn't be a level. Weight in a distant band can pull a mark far out, and the centre too.", "The shares of the highest filled and the lowest empty state are means over any states that are degenerate with them. Those within 0.3 eV can differ, since a flatter band nearby can outweigh that state.", "The rest of the states lies in shells that aren't named, such as most elements' outer s, or in no orbital, as between the atoms. Most metals' empty p shells aren't projected on, so their neighbours' counts and shares take in part of that weight.", "The d shells of Ce and Gd are wide enough to take in part of the neighbours' states, so their weight in the filled states can be too high.", "These states are calculated without spin–orbit coupling, which would split Ce 4f and Gd 4f.", "The remaining notes are on the crystal's structure and ground state.", "The gap in r²SCAN is typically 20 to 30% too narrow, by our tests.", "r²SCAN can choose the wrong magnetic order, or give one to a crystal that really has none."], "values": {"filled_shells": {"Ce 5d": {"electrons_per_atom": 1.3, "centre_eV": -2.66, "lower_mark_eV": -3.5, "upper_mark_eV": -1.2}, "Ce 4f": {"electrons_per_atom": 0.9, "centre_eV": -1.14, "lower_mark_eV": -2.3, "upper_mark_eV": -0.4}, "Gd 5d": {"electrons_per_atom": 1.2, "centre_eV": -2.19, "lower_mark_eV": -3.2, "upper_mark_eV": -1.0}, "Gd 4f": {"electrons_per_atom": 7.1, "centre_eV": -2.2, "lower_mark_eV": -2.6, "upper_mark_eV": -1.4}, "O 2p": {"electrons_per_atom": 4.7, "centre_eV": -1.7, "lower_mark_eV": -3.2, "upper_mark_eV": -0.4}}, "shares_within_0.3_eV_of_the_valence_band_top_percent": {"O 2p": 84, "Ce 4f": 7, "Gd 4f": 3, "Ce 5d": 1, "Gd 5d": 1, "the rest": 3}, "shares_within_0.3_eV_of_the_conduction_band_bottom_percent": {"Ce 4f": 98, "O 2p": 1, "Ce 5d": 1}, "shares_of_the_highest_filled_state_percent": {"O 2p": 83, "Gd 4f": 8, "Ce 4f": 5, "Ce 5d": 1, "the rest": 3}, "shares_of_the_lowest_empty_state_percent": {"Ce 4f": 99, "the rest": 1}}, "structure": {"cell": {"a": 3.846, "c": 27.22}, "sites": [["Ce", "2g", 0, 0.5, 0.0499], ["Ce", "2g", 0, 0.5, 0.2497], ["Ce", "2g", 0, 0.5, 0.6502], ["Ce", "2g", 0, 0.5, 0.8502], ["Gd", "2g", 0, 0.5, 0.4443], ["O", "1a", 0, 0, 0], ["O", "1b", 0.5, 0.5, 0], ["O", "1c", 0.5, 0.5, 0.5], ["O", "2e", 0, 0, 0.1004], ["O", "2e", 0, 0, 0.2011], ["O", "2e", 0, 0, 0.3026], ["O", "2e", 0, 0, 0.4062], ["O", "2f", 0.5, 0.5, 0.0994], ["O", "2f", 0.5, 0.5, 0.1984], ["O", "2f", 0.5, 0.5, 0.2969], ["O", "2f", 0.5, 0.5, 0.3946]], "relaxed_in": "r²SCAN", "starting_structure": "a calculated one from the Materials Project"}, "ground_state": {"method": "r²SCAN", "program": "our DFT code", "energy_above_hull_meV_per_atom": 30, "magnetic_order": "antiferromagnetic"}, "run_times": {"this_property": ["Our DFT code, r²SCAN single point with density of states (58 atoms, 75 k-points, 300-point k-mesh for the density of states, spin-polarised): 20 min on 16 vCPUs (Intel Xeon)."]}}